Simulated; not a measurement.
{"formula": "Cu2O", "space_group": "Pn-3m", "property": "a dopant's or impurity's charge states, levels and formation energy", "of": {"defect": "interstitial Li"}, "series": ["Guests between the atoms in Cu2O (Pn-3m)", "Li between the atoms in different crystals"], "results": {"r²SCAN": {"method": {"name": "r²SCAN supercell at one k-point, searched from several starting structures in PBEsol, with more supplied afterwards, corrected for its size, and set against HSE06's band edges, with the energies of the states that are stable or nearly so from a larger supercell of 120 atoms", "program": "VASP 6.6.1 for the supercells and the alignment of the band edges, and our DFT code for the host's permittivities, gap in HSE06 and competing phases, with our own scripts for the search, the relaxations and the size correction", "known_error": "As it's run here, against 10 measured levels of interstitials (all in Si or Ge), this method was 0.08 eV off on average, or 7% of the gap (18% at worst), where guessing mid-gap is 27% off. Any that it didn't find in the gap (2) count as at its edge. That passed our mark. The tests of the method as it's run here weren't blind: the calculation, and our rules for which values count, were refined after results on those cases had been seen, though nothing was fitted to them. Formation energies were checked only for 8 interstitial 3d metals in Si, and were 0.43 eV (16%) from measured ones on average, and mostly too low.", "formation_energies": "They are VASP's, all raised by 0.15 eV, which is our DFT code's difference from it on single points at a charge of +1, each with its own elements. That is because VASP's PAW files here are lighter."}, "values": {"host_band_gap_in_HSE06_eV": 2.03, "stable_charges": null, "transition_levels": [{"charges": "+1/-1", "above_valence_band_eV": null, "below_conduction_band_eV": null}], "formation_energy_with_fermi_level_at_valence_band_top_eV": {"+1": 0.94, "0": 2.81, "-1": null}, "formation_energy_with_fermi_level_in_mid_gap_eV": 1.96, "growth_for_these_energies": {"favours_the_defect": "most", "chemical_potentials_from_elements_at_0_K_eV": {"Li": -2.42}, "in_equilibrium_with": ["the phases into which the crystal would decompose, in its place", "solid CuO from the Materials Project", "solid LiCu₂O₂ from the Materials Project"]}}, "bader_charges": {"method": "Bader's partition of r²SCAN's density in our DFT code, on VASP's structures and spins, in units of e. They are usually much smaller than formal charges.", "by_the_cell's_charge": {"+1": {"guest": 0.9, "nearest_neighbours": [{"element": "Cu", "count": 2, "mean_charge": 0.44, "in_the_perfect_crystal": 0.57}, {"element": "O", "count": 4, "mean_charge": -1.19, "in_the_perfect_crystal": -1.15}]}, "−1": {"guest": 0.88, "nearest_neighbours": [{"element": "O", "count": 3, "mean_charge": -1.21, "in_the_perfect_crystal": -1.15}]}}}, "second_code": {"method": "Our DFT code repeated the stable states in r²SCAN as single points on VASP's structures and spins, with its own PAW files and its own energies of the elements. It then searched each for a lower electronic state, with the spin free and the atoms held. The structures, the band edges, any change in a larger supercell and any hydrogen-like estimate are taken from the first calculation, so those aren't checked.", "formation_energy_from_the_elements_in_mid_gap": {"dft_eV": -0.46, "difference_as_percent": 24.1}, "search_by_charge": {"+1": "It found no state more than 0.05 eV lower.", "−1": "It found no state more than 0.05 eV lower."}}}, "HSE06": {"method": {"name": "HSE06 supercell at one k-point, with the atoms relaxed from where r²SCAN left them after a search in PBEsol, and from the structures that were supplied afterwards, and corrected for its size, with r²SCAN's changes of energy in a larger supercell of 120 atoms", "program": "Our DFT code, after the semilocal runs in VASP 6.6.1, with our own scripts for the search, the relaxations and the size correction", "known_error": "As it's run here, against 9 measured levels of interstitials (all in Si or Ge), this method was 0.13 eV off on average, or 12% of the gap (28% at worst), where guessing mid-gap is 26% off. Any that it didn't find in the gap (2) count as at its edge. That missed our pass mark, since it lacked over a fifth of the levels. It gave no value for 1 more. The tests of the method as it's run here weren't blind: the calculation, and our rules for which values count, were refined after results on those cases had been seen, though nothing was fitted to them."}, "values": {"host_band_gap_eV": 2.03, "stable_charges": [1, 0], "further_charges_may_be_stable": true, "transition_levels": [{"charges": "+1/0", "above_valence_band_eV": 1.66, "below_conduction_band_eV": 0.37, "doubt": "One of its states may have a widely spread carrier, so it is less sure"}]}}, "DD-RSH-CAM": {"method": {"name": "DD-RSH-CAM supercell at one k-point, with the atoms relaxed from where r²SCAN left them after a search in PBEsol, and from the structures that were supplied afterwards, and corrected for its size, with r²SCAN's changes of energy in a larger supercell of 120 atoms", "program": "Our DFT code, after the semilocal runs in VASP 6.6.1, with our own scripts for the search, the relaxations and the size correction", "known_error": "As it's run here, against 9 measured levels of interstitials (all in Si or Ge), this method was 0.23 eV off on average, or 20% of the gap (54% at worst), and mostly too high, where guessing mid-gap is 26% off. Any that it didn't find in the gap (2) count as at its edge. That missed our pass mark, since it lacked over a fifth of the levels. It gave no value for 1 more. The tests of the method as it's run here weren't blind: the calculation, and our rules for which values count, were refined after results on those cases had been seen, though nothing was fitted to them."}, "values": {"stable_charges": null, "transition_levels": null}}}, "formation_energy_from_the_elements_in_mid_gap": {"about": "The guest comes from its element at 0 K, and any atom that it replaces returns to its own, so no compound limits their chemical potentials. The Fermi level is in the middle of HSE06's gap, and each method has its own lowest charge there. The elements have r²SCAN's structures and magnetic orders in each method, but for weak moments and moves worth under 0.05 eV, and any change that r²SCAN found in a larger supercell is added in each. Unless it's noted otherwise, the r²SCAN and rev-vdW-DF2 values are VASP's, shifted by our DFT code's difference from it on single points in r²SCAN. The HSE06 value comes from the same code and supercells as its levels, with no dispersion forces. The rev-vdW-DF2 value comes from single points in VASP on r²SCAN's structures and spins, at each charge within 0.5 eV of the lowest in r²SCAN. HSE06's and rev-vdW-DF2's formation energies haven't been checked against measurements.", "r²SCAN": {"program": "VASP, shifted towards our DFT code", "charge": 1, "energy_eV": -0.46}, "HSE06": {"program": "our DFT code", "charge": 1, "energy_eV": 0.08, "by_charge_with_fermi_level_at_valence_band_top_eV": {"+1": -0.94, "0": 0.72}}, "rev-vdW-DF2": {"program": "VASP, shifted towards our DFT code", "charge": 1, "energy_eV": -0.51}, "agreement": {"on_the_sign": "too near zero to tell", "spread_eV": 0.59, "spread_as_percent_of_the_mean_size": 169}}, "explaining_quantities": {"about": "These are for the first supercell, and the charges that came out stable, except those whose energy is only an estimate. Each functional relaxes from the last one's structure, and stops once it's predicted to gain under 8 meV more (16 in r²SCAN, after its first step), so distances may be a few hundredths of an Å off its own minimum, or still the last one's. One k-point can split bonds that should be equal, by as much as 6% for a soft centre in a narrow gap, and so a splitting of that size doesn't show a real distortion. A guest's move off its site may be false too. Orbitals are Kohn–Sham ones at the supercell's one k-point, which misses the band edges, and count from that functional's own valence-band top with no correction for the cell's charge, so they aren't transition levels. The nearest atoms needn't all be bonded.", "host_band_edges_on_r²SCAN's_structure_with_the_mean_potentials_aligned": {"r²SCAN": {"valence_band_top_eV": 0.0, "conduction_band_bottom_eV": 0.79}, "HSE06": {"valence_band_top_eV": -0.82, "conduction_band_bottom_eV": 1.21}}, "host_static_permittivity_in_r²SCAN_principal_values": [9.2, 9.2, 9.2], "r²SCAN": {"moments_and_shares": "within VASP's atomic spheres", "by_charge": {"+1": {"is_settled": false, "no_atom_moved_in_this_functional": true, "nearest_atoms_Å": {"O": [2.07, 2.09, 2.09, 2.09], "Cu": [2.43, 2.43]}, "largest_move_of_a_host_atom_Å": 0.97, "the_cell's_moment_μB": 0, "highest_filled_orbital": {"eV": -0.21, "percent_on_the_guest": 0}, "lowest_empty_orbital": {"eV": 0.86, "percent_on_the_guest": 0}}, "-1": {"is_settled": false, "no_atom_moved_in_this_functional": true, "nearest_atoms_Å": {"O": [1.82, 1.82, 2.14], "Cu": [2.52]}, "largest_move_of_a_host_atom_Å": 1.88, "the_cell's_moment_μB": 0, "highest_filled_orbital": {"eV": 0.35, "percent_on_the_guest": 0}, "lowest_empty_orbital": {"eV": 1.08, "percent_on_the_guest": 0}}}}, "HSE06": {"moments_and_shares": "Hirshfeld's and Voronoi's, in our DFT code", "by_charge": {"+1": {"nearest_atoms_Å": {"O": [2.09, 2.11, 2.11, 2.11], "Cu": [2.38, 2.39]}, "largest_move_of_a_host_atom_Å": 0.92, "the_cell's_moment_μB": 0, "highest_filled_orbital": {"eV": -0.19, "percent_on_the_guest": 0}, "lowest_empty_orbital": {"eV": 2.11, "percent_on_the_guest": 1}}, "0": {"nearest_atoms_Å": {"O": [2.06, 2.07, 2.08, 2.08], "Cu": [2.4, 2.41]}, "largest_move_of_a_host_atom_Å": 0.95, "the_cell's_moment_μB": 1, "moment_on_the_guest_μB": 0.01, "highest_filled_orbital": {"eV": 1.56, "percent_on_the_guest": 1}, "lowest_empty_orbital": {"eV": 2.12, "percent_on_the_guest": 1}}, "-1": {"is_settled": false, "nearest_atoms_Å": {"O": [1.81, 1.81, 2.19], "Cu": [2.45]}, "largest_move_of_a_host_atom_Å": 1.85, "the_cell's_moment_μB": 0, "highest_filled_orbital": {"eV": 0.63, "percent_on_the_guest": 0}, "lowest_empty_orbital": {"eV": 2.29, "percent_on_the_guest": 0}}}}, "DD-RSH-CAM": {"moments_and_shares": "Hirshfeld's and Voronoi's, in our DFT code", "by_charge": {"+1": {"is_settled": false, "nearest_atoms_Å": {"O": [2.09, 2.12, 2.12, 2.12], "Cu": [2.38, 2.38]}, "largest_move_of_a_host_atom_Å": 0.93, "the_cell's_moment_μB": 0, "highest_filled_orbital": {"eV": -0.14, "percent_on_the_guest": 0}, "lowest_empty_orbital": {"eV": 2.52, "percent_on_the_guest": 1}}, "0": {"is_settled": false, "nearest_atoms_Å": {"O": [2.06, 2.06, 2.07, 2.09], "Cu": [2.39, 2.39]}, "largest_move_of_a_host_atom_Å": 0.94, "the_cell's_moment_μB": 1, "moment_on_the_guest_μB": 0.0, "highest_filled_orbital": {"eV": 1.72, "percent_on_the_guest": 1}, "lowest_empty_orbital": {"eV": 3.01, "percent_on_the_guest": 1}}}}}, "structure": {"host": {"relaxed_in": "r²SCAN", "relaxed_by": "our DFT code", "origin_choice": 2, "cell": {"a": 4.247}, "sites": [["Cu", "4b", 0, 0, 0], ["O", "2a", 0.25, 0.25, 0.25]], "starting_structure": "a measured one from the Crystallography Open Database"}, "defect_in_r²SCAN": {"supercell_vectors_Å": [[0.0, -4.247, -8.493], [-8.493, 0.0, 4.247], [-4.247, 8.493, 0.0]], "the_16_nearest_atoms_from_the_guest_by_charge_Å": {"+1, not settled": [["O", -0.99, 0.0, 1.81], ["O", 0.92, 1.87, 0.03], ["O", 1.0, -1.83, 0.0], ["O", -0.96, -0.01, -1.85], ["Cu", -0.06, 1.74, -1.69], ["Cu", -0.04, -1.75, 1.68], ["Cu", 2.23, 1.1, 1.09], ["Cu", 2.26, -1.03, -1.12], ["Cu", -2.27, -1.09, -1.09], ["Cu", -2.27, 1.14, 1.06], ["Cu", -0.09, 1.06, 3.04], ["Cu", 0.06, -3.05, -1.06], ["Cu", -0.1, 3.11, 0.99], ["Cu", -0.06, -1.03, -3.12], ["Cu", 2.0, 3.03, -0.94], ["Cu", -2.06, -1.0, 3.0]], "-1, not settled": [["O", -1.28, 1.24, 0.37], ["O", 1.38, -0.18, -1.18], ["O", 0.68, -0.94, 1.8], ["Cu", 2.13, 0.18, 1.33], ["Cu", -0.43, -2.34, 1.15], ["Cu", 0.02, -0.54, -2.59], ["Cu", -1.42, -2.01, -1.28], ["Cu", 1.13, -2.28, -1.18], ["Cu", -0.33, 2.39, 1.45], ["Cu", -2.49, 0.24, 1.34], ["Cu", -0.41, -0.1, 3.05], ["Cu", 1.94, 2.32, -0.62], ["Cu", -2.39, 2.15, -0.76], ["Cu", 2.22, 0.49, -2.64], ["O", 3.2, 1.43, 0.45], ["O", 0.61, 3.08, -1.7]]}}}, "notes": {"on all the methods": ["Charges from +1 to −1 were calculated, in a supercell of 54 atoms whose images lie 9.5 Å apart. There, at one mean-value k-point, away from Γ, VASP relaxed 46 defect structures with PBEsol, and then, with r²SCAN, the best at each charge that the defect held. A relaxation stops, often at its first step in the second functional, once it is predicted to gain under 4 meV more in the first or 8 meV in the second (16 after its first step), and that gain is counted. One that runs out of steps may have up to 50 meV left. The size correction (after Kumagai and Oba) uses a static permittivity of 9.2. Of the structures in PBEsol, 36 began from random places, at charges of +1, 0 and −1, and eleven of these came to no usable end. Where PBEsol left other forms near the best there, the lowest few were relaxed in r²SCAN too. That stage, with its finds carried to nearby charges, lowered the first supercell's own state by 0.39 eV at +1. After all that, one more structure was supplied, since other runs of ours suggested a lower state or a further stable charge. At −1 there was one that we had reached by relaxations, at this charge or others, from a starting structure with the guest in a host atom's place and that atom beside it. That one was relaxed in r²SCAN in the first supercell and, if it was sound there, in the larger one, which decides. That lowered r²SCAN's own state by 0.79 eV at −1. Each form that we had reached so was also tried in PBEsol at any nearby charge where it seemed promising, and only the best were supplied.", "But for what was supplied, only its likeliest places and some random ones were calculated, so a lower one may have been missed.", "A guest that takes a host atom's site, and leaves that atom between the others, can count as this defect too, but the search often misses such forms. The values aren't compared with those of the two as separate defects, which may cost less.", "Every value leaves out spin–orbit coupling, which in r²SCAN narrows the host's gap by 0.09 eV (11%).", "The host was relaxed with its symmetry kept. On a coarser k-mesh that both codes took, VASP's gap with the supercell's PAW files differs from our DFT code's in HSE06 by +0.007 eV (+0.4%), and in DD-RSH-CAM by +0.018 eV (+0.8%).", "DD-RSH-CAM's share of exact exchange comes from the electronic permittivity in r²SCAN, and wasn't made self-consistent. Fitted to the screening in the random-phase approximation on r²SCAN's bands, its inverse range is 1.37 Å⁻¹.", "The search can still miss a lower structure. In 91 settled defects of a random sample, twelve further random starting structures at each charge that they held lowered the least energy at some Fermi level by over 0.1 eV in 11, in r²SCAN's first supercell. The median of those falls was 0.4 eV (17% of the gap), and the largest 1.9 eV. Counting unstable charges too, 27 of 424 states fell by over 0.1 eV. This record's values include no such further random structures.", "At a charge of +1, the stage with random starts replaced the search's earlier state, for a gain of under 0.5 eV. That earlier state didn't go on to any larger supercell or hybrid, where it could be the lower. ", "To scale any error here, 0.1 eV is 4.9% of this crystal's gap in HSE06. The tests and other runs of ours that the methods' notes cite mostly used earlier builds of the programs."], "on r²SCAN": ["Aligned by the mean electrostatic potential, HSE06's valence-band top lies 0.82 eV below r²SCAN's, and its conduction-band bottom 0.42 eV above r²SCAN's, whose gap is 0.79 eV with the supercell's settings. Unless it is said below, a deep level stays put while those edges move, so its depth changes by that edge's shift.", "With r²SCAN, VASP also relaxed the states that are stable or nearly so in a larger supercell, of 120 atoms whose images lie 12.7 Å apart, and corrected them likewise. That changed their energies by +0.02 eV at +1, −0.03 eV at 0 and +0.12 eV at −1. The results include those changes, while the structures and the relaxation that follows a capture are the first cell's. Any other charge takes the change of the nearest one that was repeated. Counting from the valence-band top, the first cell alone gave (+1/−1) at 1.58 eV. Not all of that is settled.", "At a charge of +1, it has 4 O at 2.08 Å and 2 Cu at 2.43 Å, and 2 Cu atoms have moved 0.9 to 1.0 Å away from it. At a charge of −1, it has 3 O at 1.82 to 2.14 Å, and one Cu atom has moved 1.9 Å away from it.", "These energies put the crystal 34 meV per atom above its competing phases of other formulas, so it is taken as level with them, which narrows the chemical potentials' range or fixes them. From its element at 0 K, whatever else that would form, it costs 2.42 eV less.", "The following capture's numbers are only for information, and aren't settled, since the energy of one of its two charges isn't. At a charge of −1 the defect can capture a hole from the valence-band top, which frees 1.39 eV. The atoms then move, by 24.6 amu^½ Å in mass-weighted distance, and give 0.39 eV to phonons, so the emission peaks at 1.00 eV. Any error in HSE06's gap passes into these energies. So this capture's relaxation may include a step from one well to another, which one pair of parabolas doesn't describe, and no phonon energy, Huang–Rhys factor, barrier or width is given. This capture is at the level (0/−1), 1.39 eV above the valence-band top and 0.64 eV below the conduction-band bottom. That isn't among the levels above, since the state at a charge of 0 misses being stable by 0.24 eV where it comes nearest. In that state, with one unpaired electron, it has 4 O at 2.05 Å and 2 Cu at 2.47 Å, and 2 Cu atoms have moved 0.9 to 1.0 Å away from it.", "At a charge of −1 the search's last stage found a form 1.0 eV lower in PBEsol. It isn't counted, since it moved atoms too far out for this cell, may have distorted the crystal as a whole, or didn't settle in r²SCAN, so such a state isn't ruled out, and the energy and levels at that charge may be off by as much. At a charge of −1 the defect has more electrons than its kind usually holds. The extra electrons may be trapped on the host's atoms beside it, and no run shows whether they would be lower if trapped far away.", "At a charge of −1 a lower form was found that couldn't be counted, so its energy and levels aren't settled.", "These numbers aren't settled, and are only for information. The charges that came out stable are +1 and −1. With the Fermi level at the valence-band top, the formation energy came out at 4.20 eV at a charge of −1. Counted from the valence-band top, the runs put the level (+1/−1) at 1.63 eV.", "O₂ is taken as no richer than at 1000 K and 1 bar, and all else is at 0 K.", "The chemical potentials rest on energies at 0 K in r²SCAN, by our DFT code, of the elements, the host and any competing phases, each relaxed within its symmetry and searched for lower magnetic states in small cells. Those phases were picked from lists of known and predicted crystals by earlier calculations and learned potentials' estimates, so one may have been missed. Unmeasured cells that seem to be only the host with a little of the guest weren't counted.", "Between the charges +1 and −1 this Li's Bader charge changes by only 0.02 e, so the carriers that make that difference probably lie mostly on the host's atoms.", "Only the nearest neighbours are listed, so longer bonds may be left out."], "on HSE06": ["Our DFT code then relaxed the perfect cell and four of the defect's structures in HSE06, on the same lattice. The perfect cell's atoms hardly moved. The valence-band top is the perfect cell's highest level, moved by HSE06's step from its k-point to the true top, and the gap of 2.0 eV is HSE06's by our DFT code.", "The study in r²SCAN has these doubts. At a charge of −1 a lower form was found that couldn't be counted, so its energy and levels aren't settled. The hybrid started only from what was supplied, and from that study's structures, so a level beside a charge of −1 isn't settled here either.", "A charge more negative than 0 would be unusual for this defect, and isn't counted.", "A carrier is widely spread in the hybrid. Such an electron's level is less sure.", "At each structure's end our DFT code searched for a lower electronic state, with the net spin free. The atoms were held in that search, so it can miss a state that is lower only once they have moved. For the states that count it found none more than 0.03 eV lower.", "Last, this hybrid relaxed the defect straight from each supplied structure. At −1 that gave the state that counts, whose gain on relaxing is from there.", "With r²SCAN, VASP also relaxed the states that are stable or nearly so in a larger supercell, of 120 atoms whose images lie 12.7 Å apart, and corrected them likewise. That changed their energies by +0.02 eV at +1, −0.03 eV at 0 and +0.12 eV at −1. HSE06 wasn't run in that cell, and its energies at those charges are given the same changes. Any other charge takes the change of the nearest one that was repeated.", "As the Fermi level rises through the gap, the defect's charge seems to go from +1 to 0, then −1. (+1/0) lies 1.66 eV above the valence-band top and 0.37 eV below the conduction-band bottom. (0/−1) isn't settled, and came out 1.83 eV above the valence-band top and 0.20 eV below the conduction-band bottom.", "Counting from the valence-band top, the study from r²SCAN's energies, in the same gap, has (+1/−1) at 1.63 eV. Not all of that study's levels are settled.", "At a charge of +1, it has 4 O at 2.09 to 2.11 Å and 2 Cu at 2.38 Å, and 2 Cu atoms have moved 0.8 to 0.9 Å away from it. At a charge of 0, with one unpaired electron and 34% of the atoms' spin on five Cu, it has 4 O at 2.07 Å and 2 Cu at 2.41 Å, and 2 Cu atoms have moved 0.9 Å away from it. At a charge of −1, it has 3 O at 1.81 to 2.19 Å, and one Cu atom has moved 1.8 Å away from it.", "The defect's own relaxation in HSE06 gained 0.08 eV at +1, 0.12 eV at 0 and 0.14 eV at −1. At a charge of 0 a carrier has a wide orbital, which in so small a cell gains up to 0.19 eV too much by exchange with itself, so it may be bound that much less.", "The following capture's numbers are only for information, and aren't settled, since a carrier has a wide orbital, which so small a cell confines. At a charge of 0 the defect can capture a hole from the valence-band top, which frees 1.66 eV. The atoms then move, by 1.9 amu^½ Å in mass-weighted distance, and give 0.12 eV to phonons, so the emission peaks at 1.54 eV. By the forces that set off that motion, the phonons' mean energy is 35 meV, and so the Huang–Rhys factor is 3.4. That makes the band 0.15 eV wide at half its height in the cold, and 0.20 eV at 300 K. The two states' parabolas cross 5.0 eV up, which is the classical barrier to capture without light. Any error in HSE06's gap passes into these energies.", "At a charge of −1 the search's last stage found a form 1.0 eV lower in PBEsol. It isn't counted, since it moved atoms too far out for this cell, may have distorted the crystal as a whole, or didn't settle in r²SCAN, so such a state isn't ruled out, and the energy and levels at that charge may be off by as much. At a charge of −1 the defect has more electrons than its kind usually holds. The extra electrons may be trapped on the host's atoms beside it, and no run shows whether they would be lower if trapped far away.", "Only the nearest neighbours are listed, so longer bonds may be left out."], "on DD-RSH-CAM": ["Our DFT code then relaxed the perfect cell and four of the defect's structures in DD-RSH-CAM, on the same lattice. The perfect cell's atoms hardly moved. The valence-band top is the perfect cell's highest level, moved by DD-RSH-CAM's step from its k-point to the true top, and the gap of 2.3 eV is DD-RSH-CAM's by our DFT code. DD-RSH-CAM's share of exact exchange falls from 100% at short range to 12% at long range, which is the inverse of the crystal's electronic permittivity, and is half way between at 0.3 Å. In our tests DD-RSH-CAM gives Cu₂O its measured gap, but makes those of CuCl, CuBr and CuI 0.5 to 0.8 eV too wide.", "At each structure's end our DFT code searched for a lower electronic state, with the net spin held, since that search didn't finish in the perfect cell. The atoms were held in that search, so it can miss a state that is lower only once they have moved. For the states that count it found none more than 0.03 eV lower.", "Last, this hybrid relaxed the defect straight from each supplied structure. At −1 that gave the state that counts, whose gain on relaxing is from there.", "With r²SCAN, VASP also relaxed the states that are stable or nearly so in a larger supercell, of 120 atoms whose images lie 12.7 Å apart, and corrected them likewise. That changed their energies by +0.02 eV at +1, −0.03 eV at 0 and +0.12 eV at −1. DD-RSH-CAM wasn't run in that cell, and its energies at those charges are given the same changes. Any other charge takes the change of the nearest one that was repeated.", "Its levels in DD-RSH-CAM aren't settled, since at a charge of 0 a carrier has a wide orbital, which in so small a cell gains up to 0.3 eV too much by exchange with itself.", "Counting from the valence-band top, the study from r²SCAN's energies, in HSE06's gap of 2.0 eV, has (+1/−1) at 1.63 eV. That puts (+1/−1) 0.40 eV below HSE06's conduction-band bottom. Not all of that study's levels are settled.", "These further numbers aren't settled. By DD-RSH-CAM's own states, at +1, 0 and −1, (+1/0) lies 0.61 eV below the conduction-band bottom. The energy of so spread an electron depends on the cell. At its one k-point, the perfect crystal's lowest empty level lies 0.43 eV above the conduction-band bottom, and the electron gains up to 0.25 eV by exchange with itself."]}, "run_times": ["HSE06 single point, with a search for lower states, in our DFT code, 2 runs (54 to 55 atoms): 129 to 450 s each on 8 vCPUs (AMD EPYC).", "HSE06 relaxation, with a search for lower states, in our DFT code, 5 runs (54 to 55 atoms): 210 to 2,325 s each on 8 vCPUs (AMD EPYC, Intel Xeon).", "HSE06 band edges of the host in our DFT code (6 atoms): 7 s on 16 vCPUs (AMD EPYC).", "DD-RSH-CAM single point, with a search for lower states, in our DFT code (54 atoms): 2,666 s on 8 vCPUs (AMD EPYC).", "DD-RSH-CAM relaxation, with a search for lower states, in our DFT code, 4 runs (54 to 55 atoms): 358 to 9,152 s each on 8 vCPUs (Intel Xeon).", "DD-RSH-CAM band edges of the host in our DFT code (6 atoms): 8 s on 16 vCPUs (AMD EPYC).", "HSE06 relaxation, with a search for lower states, in our DFT code (55 atoms): 30 s on one H100.", "DD-RSH-CAM relaxation, with a search for lower states, in our DFT code, 2 runs (54 to 55 atoms): 16 to 18 s each on one H100.", "HSE06 single point of a reference in our DFT code (1 atoms): 10 s on 8 vCPUs (AMD EPYC).", "r²SCAN single point, with a search for lower states, in our DFT code, 3 runs (54 to 55 atoms): 66 to 72 s each on 8 vCPUs (AMD EPYC, Intel Xeon).", "r²SCAN single point of a reference in our DFT code (1 atoms): 3 s on 8 vCPUs (AMD EPYC)."]}